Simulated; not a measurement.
{"formula": "La8SnBi3Te4", "space_group": "R-3m", "property": "Mössbauer parameters", "of": {"nucleus": "119Sn"}, "method": {"name": "r²SCAN+rVV10", "program": "dft", "known_error": "In our tests its isomer shifts missed 27 measured ones by 0.12 mm/s on average, and its splittings were typically a quarter off, and too large for tin(II)."}, "notes": ["The parameters are for atoms at rest. Velocities are for the γ ray of 23.87 keV. The splitting has the sign of eQVzz, for the excited level's tabulated quadrupole moment Q of −132 mb (Stone, IAEA, INDC(NDS)-0833, 2021).", "The isomer shift is against CaSnO₃ or SnO₂, from the density at the nucleus by a straight line that is fitted to the measured shifts of 27 sites. How well it ranks similar crystals hasn't been tested.", "Spin–orbit coupling is left out, which can move the gradients at and beside Sn, Bi and Te. In our tests it moved some heavy elements' by next to nothing, and Bi's in Bi₂Se₃ by over half."], "structure": {"cell": {"a": 9.276, "c": 22.585}, "sites": [["La", "6c", 0, 0, 0.251], ["La", "18h", 0.1642, 0.8358, 0.0814], ["Sn", "3a", 0, 0, 0], ["Bi", "9e", 0.5, 0, 0], ["Te", "3b", 0, 0, 0.5], ["Te", "9d", 0.5, 0, 0.5]], "relaxed_in": "r²SCAN+rVV10", "starting_structure": "a calculated one from the Alexandria database"}, "values": {"sites": {"Sn": {"isomer_shift_mm_per_s": 1.95, "quadrupole_splitting_mm_per_s": -0.12, "Vzz_1e21_V_per_m2": 1.42, "asymmetry": 0, "Vzz_axis": "along c"}}}, "ground_state": {"method": "r²SCAN+rVV10", "program": "dft", "energy_above_hull_meV_per_atom": 7, "magnetic_order": "none"}, "notes_on_the_results": {"notes": ["By Löwdin's projections, Sn's valence shell holds 1.40 s and 3.26 p electrons, of which the p orbital along the axis of Vzz holds 1.09 electrons, and the two across it 1.09 each on average. These counts move charge from anions to cations, so they compare only between sites with like neighbours, and to about 0.03 electron. In our tests an imbalance of under 0.2 electron followed the gradient poorly. In a few test crystals an s electron was worth about +3.6 mm/s of shift, and a p electron −0.4."]}, "run_times": {"this_property": ["r²SCAN+rVV10 single point with electric field gradients, 2 runs (16 atoms): 33 s (7×7×7 k-mesh) and 38 s (196 k-points) on 16 vCPUs (Intel Xeon).", "r²SCAN+rVV10 single point (16 atoms, 432 k-points): 74 s on 16 vCPUs (Intel Xeon).", "Together these used 39 vCPU-minutes."]}}